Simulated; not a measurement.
{"formula": "CsSrP", "space_group": "P4/nmm", "property": "refractive index and optical absorption", "method": {"name": "r²SCAN+rVV10 by independent particles, moved to HSE06's gap, without excitons, local fields, phonons or spin–orbit coupling", "program": "dft", "known_error": "In our tests on 54 crystals with direct gaps over 1.2 eV, it missed the refractive index measured below the gap by 3% on average, while Abbe numbers were about a quarter too high, and absorption near the edge was often only half the measured."}, "notes": ["The onsets share the error of HSE06's gap. In our tests on 150 semiconductors to which it gave 1 to 4 eV, HSE06 missed the measured gap by 0.3 eV on average, and was up to about 1 eV too narrow in ionic ones.", "The remaining notes are on the crystal's structure and ground state.", "The gap in r²SCAN+rVV10 is typically 20 to 30% too narrow, by our tests."], "values": {"refractive_index_at_long_wavelengths": 2.35, "electronic_permittivity": 5.52, "refractive_index_at_589_nm": 2.7, "refractive_index_at_589_nm_by_polarisation": {"across c": 2.71, "along c": 2.7}, "birefringence_at_long_wavelengths": 0.025, "birefringence_at_589_nm": 0.011, "abbe_number": null, "onset_of_direct_absorption_at_1_per_μm_eV": 2.17, "onset_above_band_gap_eV": 0.2, "onset_of_direct_absorption_at_10_per_μm_eV": 2.75, "direct_absorption_at_589_nm_per_μm": 0, "efficiency_of_an_ideal_solar_cell_0.5_μm_thick_by_direct_absorption_percent": 16.0}, "structure": {"origin_choice": 2, "cell": {"a": 5.332, "c": 8.052}, "sites": [["Cs", "2c", 0.25, 0.25, 0.3813], ["Sr", "2a", 0.75, 0.25, 0], ["P", "2c", 0.25, 0.25, 0.817]], "relaxed_in": "r²SCAN+rVV10", "starting_structure": "a calculated one from the Open Quantum Materials Database"}, "ground_state": {"method": "r²SCAN+rVV10", "program": "dft", "energy_above_hull_meV_per_atom": 0, "magnetic_order": "none"}, "notes_on_the_results": {"notes": ["Every transition is moved up by 0.38 eV, which makes the least direct gap 2.12 eV, as in HSE06. The band gap in HSE06 is 1.97 eV, and without phonons nothing is absorbed between the two.", "The transition across r²SCAN+rVV10's least direct gap, at Γ, is allowed: its Kane energy 2|p|²/m is 1.15 eV, as a mean over polarisations (1.7 across c and 0.00 along c). That is summed over the 2 transitions within about 0.03 eV of the lowest.", "Some polarisation reaches 1 per μm at 2.15 eV, and at 2.65 eV all of them do, a spread of 0.51 eV. By axis, it is first reached at 2.15 eV across c and 2.65 eV along c.", "Up to 9 eV, the mean ε₂, smoothed by 0.1 eV, has peaks of 9.5 at 4.5 eV and 2.2 at 7.6 eV.", "The mean index rises by 0.3362 from 656 to 486 nm, for an Abbe number of 5.1, which doesn't count, since the crystal absorbs at or near those wavelengths.", "Sunlight (AM1.5G) offers 15.3 mA/cm² above the band gap of 1.97 eV, of which a film 500 nm thick on a mirror, with no reflection at its front, absorbs 10.5 by direct transitions. With only the radiative loss of a perfect absorber with that gap, a film's efficiency would be 16.0%."]}, "run_times": {"this_property": ["HSE06 single point with band energies (6 atoms, 75 k-points, bands at 4 k-points): 14 s on 16 vCPUs (Intel Xeon).", "r²SCAN+rVV10 single point with independent-particle optics (6 atoms, 72 k-points, 73 bands, k·p interpolation between the k-points): 26 s on 4 vCPUs (Intel Xeon).", "r²SCAN+rVV10 single point with independent-particle optics (6 atoms, 72 k-points, 1 k-point for the optics, 24 empty bands): 19 s on 4 vCPUs (Intel Xeon).", "Together these used 6.7 vCPU-minutes."]}}